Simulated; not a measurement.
{"formula": "RuMo2Se4", "space_group": "P-1", "property": "point defect", "of": {"defect": "S on Se's site", "site": ["Se", "2i", 0.3705, 0.6265, 0.2716]}, "method": {"name": "r²SCAN supercell at one k-point, searched from several starting structures in PBEsol, corrected for its size, and set against HSE06's band edges", "program": "VASP 6.6.1, with our DFT code for the band edges and the permittivity, and pydefect 0.10.1 for the correction"}, "notes": ["An electron that might trap itself beside it wasn't sought. Only the nearest neighbours are listed, so longer bonds may be left out."], "structure": {"cell": {"a": 6.705, "b": 6.709, "c": 6.814, "alpha": 92.14, "beta": 94.38, "gamma": 94.02}, "sites": [["Ru", "2i", 0.0504, 0.4108, 0.238], ["Mo", "2i", 0.0845, 0.7625, 0.448], ["Mo", "2i", 0.2633, 0.4589, 0.5906], ["Se", "2i", 0.1222, 0.285, 0.8825], ["Se", "2i", 0.2304, 0.1311, 0.3809], ["Se", "2i", 0.2769, 0.7873, 0.7835], ["Se", "2i", 0.3705, 0.6265, 0.2716]], "relaxed_in": "r²SCAN", "starting_structure": "a calculated one from the Materials Project"}, "values": {"host_band_gap_eV": 0.91, "stable_charges": [0], "transition_levels": [], "formation_energy_with_fermi_level_at_valence_band_top_eV": {"0": 0.04}, "formation_energy_with_fermi_level_in_mid_gap_eV": 0.04, "growth_for_these_energies": {"favours_the_defect": "most", "chemical_potentials_from_elements_at_0_K_eV": {"S": -1.07, "Se": -0.79}, "in_equilibrium_with": ["elemental Ru", "solid MoS₂ from the Materials Project"]}}, "ground_state": {"method": "r²SCAN", "program": "our DFT code", "energy_above_hull_meV_per_atom": 0, "magnetic_order": "none"}, "notes_on_the_results": {"notes": ["Charges from +2 to −2 were calculated, in a supercell of 56 atoms whose images lie 10.9 Å apart. There, at one mean-value k-point, away from Γ, VASP relaxed 17 defect structures with PBEsol, and then, with r²SCAN, the best at each charge that the defect held. A relaxation stops, often at its first step in the second functional, once it is predicted to gain under 4 meV more in the first or 8 meV in the second, and that gain is counted. One that runs out of steps may have up to 50 meV left. The size correction (after Kumagai and Oba) uses a static permittivity of 13.6 to 18.0 by axis. Of three sites it is on the one that is lowest at a charge of 0, by 0.02 and 0.04 eV in PBEsol. Its other charges were started only there, and on another site its levels may differ. Of the four sites that Se has, only three were calculated.", "Aligned by the mean electrostatic potential, HSE06's valence-band top lies 0.16 eV below r²SCAN's, and its conduction-band bottom 0.16 eV above r²SCAN's, whose gap is 0.59 eV with the supercell's settings. Unless it is said below, a deep level stays put while those edges move, so its depth changes by that edge's shift.", "The defect is neutral at every Fermi level, with no level in the gap.", "At a charge of 0, it has 1 Ru at 2.39 Å and 3 Mo at 2.43 to 2.60 Å, where Se had 1 Ru at 2.49 Å and 3 Mo at 2.54 to 2.67 Å.", "The remaining notes are on the crystal's structure and ground state.", "At its size, the gap in r²SCAN is typically 20 to 40% too narrow, by our tests, and can be under half the real one."], "on_the_method": {"known_error": "This sort of defect wasn't checked systematically, but donors' levels deeper than 0.1 eV were 0.4 eV from measured ones on average, and anion vacancies' 0.6 eV; formation energies were 0.5 eV off for Schottky and Frenkel pairs, nearly all in halides, and a like calculation of neutral oxygen vacancies was 0.8 eV off."}}, "run_times": {"this_property": ["Our DFT code, r²SCAN single point (14 atoms, 36 k-points): 13 s on 4 vCPUs (AMD EPYC).", "Our DFT code, HSE06 single point with band energies (14 atoms, 48 k-points, bands at 1 k-point): 6.0 min on 16 vCPUs (AMD EPYC).", "Our DFT code, HSE06 single point (14 atoms, 48 k-points): 3.4 min on 16 vCPUs (Intel Xeon).", "Our DFT code, r²SCAN single point with band energies (14 atoms, 72 k-points, bands at 4 k-points): 12 s on 16 vCPUs (Intel Xeon).", "Our DFT code, r²SCAN DFPT Γ-point phonons, permittivity and Born charges with their ground state (14 atoms, 128 k-points, further k-points of its own for the field's response): 6.6 min on 16 vCPUs (AMD EPYC).", "pydefect, finite-size charge corrections, 12 runs: 3 to 4 s each on 4 vCPUs (AMD EPYC), summing to 38 s.", "Its runs, timed or not, include those on the perfect crystal, and any on an element, but not those behind its hull of competing phases."]}}